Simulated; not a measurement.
{"formula": "KRuF6", "space_group": "R-3m", "property": "electric field gradients and quadrupole couplings", "method": {"name": "r²SCAN", "program": "dft", "known_error": "In our tests on 74 crystals, none a known magnet or with a U, 83 quadrupole couplings lay typically 10% from the measured ones, but small ones can be far off, and in four salts with nearly degenerate d orbitals Fe's Mössbauer splittings were mostly 1.6 to 3 times too large."}, "notes": ["The gradients are for atoms at rest. Vzz is the tensor's principal value of largest size. A coupling is the size of eQVzz/h, for the isotope's tabulated quadrupole moment Q (Stone, IAEA, INDC(NDS)-0833, 2021).", "The gradients are those of the magnetic state, whose order, uneven filling of the orbitals or slight distortion can give a site a gradient or an asymmetry that the structure's symmetry forbids. Where it makes a site's atoms differ, the largest is given. An NQR line leaves out the hyperfine field of that order, which would split it.", "The remaining notes are on the crystal's structure and ground state.", "r²SCAN can choose the wrong magnetic order, or give one to a crystal that really has none."], "caution": "The crystal's structure or ground state is in some doubt; see the notes after the results.", "values": {"sites": {"K": {"Vzz_1e21_V_per_m2": 1.07, "asymmetry": 0.0, "Vzz_axis": "along c", "isotope": "39K", "quadrupole_coupling_size_MHz": 1.56, "highest_NQR_line_MHz": 0.779}, "Ru": {"Vzz_1e21_V_per_m2": -0.66, "asymmetry": 0.01, "isotope": "101Ru", "quadrupole_coupling_size_MHz": 7.3, "highest_NQR_line_MHz": 2.19}, "F": {"Vzz_1e21_V_per_m2": 13.7, "asymmetry": 0.1}}}, "structure": {"cell": {"a": 7.518, "c": 7.301}, "sites": [["K", "3a", 0, 0, 0], ["Ru", "3b", 0, 0, 0.5], ["F", "18h", 0.1156, 0.8844, 0.6515]], "relaxed_in": "r²SCAN", "starting_structure": "a calculated one from the Alexandria database"}, "ground_state": {"method": "r²SCAN", "program": "dft", "energy_above_hull_meV_per_atom": 0, "magnetic_order": "antiferromagnetic"}, "notes_on_the_results": {"notes": ["The remaining notes are on the crystal's structure and ground state.", "The crystal's relaxation began in space group C2/m with 8 atoms in the primitive cell, and ended within 0.03 Å of the higher symmetry of space group R-3m.", "Without a U, the gap in r²SCAN of a compound with moments on an open d shell can be several times too narrow.", "The ground state leaves out spin–orbit coupling, which is strong on Ru, and can change or remove the moments, and with them the order and any gap."]}, "run_times": {"this_property": ["r²SCAN single point with electric field gradients (16 atoms, 180 k-points, spin-polarised): 14 s on 16 vCPUs (Intel Xeon)."]}}